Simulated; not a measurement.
{"formula": "BiGaAlSe4", "space_group": "P4/nnc", "property": "band gap under pressure", "method": {"name": "r²SCAN+rVV10, from cells of slightly less and more volume with the shape and atoms relaxed, at 0 K", "program": "dft", "known_error": "In our tests of r²SCAN on nine mostly stiff crystals without moments, the gap's dE/d ln V was on average 1.0 eV from the measured one and its dE/dP 7 meV per GPa, though a soft crystal's error per GPa can be many times that."}, "notes": ["The slopes leave out spin–orbit coupling, which can change them.", "The remaining notes are on the crystal's structure and ground state.", "Without spin–orbit coupling, the gap in r²SCAN+rVV10 of a compound of Pb, Bi or Po can be far wider than the real one, as it is in PbTe and Bi₂Te₃.", "With spin–orbit coupling a gap in r²SCAN+rVV10 is usually too narrow, so it needn't be nearer the real one than the gap without."], "caution": "Some of these results are doubtful; see the notes after them.", "structure": {"origin_choice": 2, "cell": {"a": 7.779, "c": 12.482}, "sites": [["Bi", "4e", 0.25, 0.25, 0.1234], ["Ga", "4c", 0.25, 0.75, 0.75], ["Al", "4d", 0.25, 0.75, 0], ["Se", "16k", 0.0768, 0.5889, 0.1245]], "relaxed_in": "r²SCAN+rVV10", "starting_structure": "a calculated one from the Open Quantum Materials Database"}, "values": {"gap_slope_with_pressure_meV_per_GPa": -48.9, "gap_slope_with_log_volume_eV": 1.21, "least_direct_gap_slope_with_log_volume_eV": 0.62, "hydrostatic_bulk_modulus_GPa": 24.8}, "ground_state": {"method": "r²SCAN+rVV10", "program": "dft", "energy_above_hull_meV_per_atom": 2, "band_gap_eV": 2.48, "band_gap_with_spin_orbit_eV": 1.71, "magnetic_order": "none"}, "notes_on_the_results": {"notes": ["With 2% less and more volume (steps of 0.02 in ln V), and the shape and atoms relaxed, the pressure changes by +0.52 and −0.47 GPa, which is a bulk modulus of 24.8 GPa. Each 1% of volume changes a by 0.41% and c by 0.17%.", "The r²SCAN+rVV10 gap changes by −28 meV when squeezed and by +20 meV when stretched, so dE/d ln V is 1.21 eV and dE/dP is −48.9 meV per GPa.", "The least direct gap changes by −12 meV when squeezed and by +13 meV when stretched, so its dE/d ln V is 0.62 eV and its dE/dP is −25.0 meV per GPa.", "A slope of under 1 eV in the volume is within the method's error, so even its sign is unsure.", "The remaining notes are on the crystal's structure and ground state.", "The ground state's band edges weren't searched for again with spin–orbit coupling, so its gap with that may be too wide."]}, "run_times": {"this_property": ["r²SCAN+rVV10 relaxation in a fixed cell, 5 runs (28 atoms, 75 k-points): from 16 s (3 steps) to 77 s (4 steps) on 16 vCPUs, summing to 3.2 min.", "r²SCAN+rVV10 single point with band energies, 3 runs (28 atoms, 18 k-points, bands at 23 k-points): 12 to 31 s each on 16 vCPUs, summing to 64 s.", "Together these used 68 vCPU-minutes."]}}